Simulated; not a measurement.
{"formula": "Sr2SnMoO6", "space_group": "P2_1/c", "property": "band gap and magnetic moments under pressure", "method": {"name": "r²SCAN, from cells of slightly less and more volume with the shape and atoms relaxed, at 0 K", "program": "dft", "known_error": "In our tests of r²SCAN on nine mostly stiff crystals without moments, the gap's dE/d ln V was on average 1.0 eV from the measured one and its dE/dP 7 meV per GPa, though a soft crystal's error per GPa can be many times that, and those tests say nothing of a magnet's slopes."}, "notes": ["The slopes leave out spin–orbit coupling, which can change them.", "The remaining notes are on the crystal's structure and ground state.", "r²SCAN can choose the wrong magnetic order, or give one to a crystal that really has none."], "caution": "Some of these results are doubtful; see the notes after them.", "structure": {"cell": {"a": 5.68, "b": 5.662, "c": 9.911, "beta": 124.86}, "sites": [["Sr", "4e", 0.2544, 0.0223, 0.7501], ["Sn", "2a", 0, 0, 0], ["Mo", "2d", 0.5, 0, 0.5], ["O", "4e", 0.1793, 0.0136, 0.2466], ["O", "4e", 0.2651, 0.7207, 0.037], ["O", "4e", 0.3166, 0.2264, 0.0352]], "relaxed_in": "r²SCAN", "starting_structure": "a calculated one from the Alexandria database"}, "values": {"gap_slope_with_pressure_meV_per_GPa": -5.8, "gap_slope_with_log_volume_eV": 0.99, "least_direct_gap_slope_with_log_volume_eV": 0.99, "log_moment_slope_with_log_volume": 0.08, "hydrostatic_bulk_modulus_GPa": 169}, "ground_state": {"method": "r²SCAN", "program": "dft", "energy_above_hull_meV_per_atom": 83, "band_gap_eV": 0.07, "band_gap_with_spin_orbit_eV": 0.08, "magnetic_order": "ferromagnetic", "kind_of_order_is_decided_in_this_method": false}, "notes_on_the_results": {"notes": ["With 1% less and more volume (steps of 0.01 in ln V), and the shape and atoms relaxed, in the same magnetic order, the pressure changes by +1.73 and −1.65 GPa, which is a bulk modulus of 169 GPa. Each 1% of volume changes a by 0.30%, b by 0.35% and c by 0.31%, and the angles too.", "The r²SCAN gap changes by −10 meV when squeezed and by +10 meV when stretched, so dE/d ln V is 0.99 eV and dE/dP is −5.8 meV per GPa.", "The gap stays direct, so the least direct gap has nearly the same slope.", "The integral of the spin density's size, which is 0.21 μB per atom, changes by −0.08% when squeezed and by +0.08% when stretched, so d ln m/d ln V is 0.08. The net moment doesn't change.", "A slope of under 1 eV in the volume is within the method's error, so even its sign is unsure.", "The remaining notes are on the crystal's structure and ground state.", "The magnetic order is undecided, since the lowest states are too close to rank with confidence.", "The gap depends on the order: in r²SCAN and on the same k-points, another state, with opposed spins and no net moment, has a gap of 0.39 eV.", "Without a U, the gap in r²SCAN of a compound with moments on an open d shell can be several times too narrow."]}, "run_times": {"this_property": ["r²SCAN relaxation in a fixed cell, 7 runs (20 atoms, 350 k-points, spin-polarised): from 49 s (1 step) to 2.1 min (5 steps) on 16 vCPUs (AMD EPYC), summing to 11 min.", "r²SCAN single point with band energies, 3 runs (20 atoms, 350 k-points, bands at 227 k-points, spin-polarised): 56 to 65 s each on 16 vCPUs (AMD EPYC), summing to 3.0 min.", "Together these used 3.8 vCPU-hours."]}}